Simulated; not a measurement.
{"formula": "Sc2O2S", "space_group": "P6_3/mmc", "property": "point defect", "of": {"defect": "O vacancy"}, "method": {"name": "r²SCAN supercell at one k-point, searched from several starting structures in PBEsol, corrected for its size, and set against HSE06's band edges", "program": "VASP 6.6.1, with our DFT code for the band edges and the permittivity, and pydefect 0.10.1 for the correction", "known_error": "Seven anion vacancies' levels were 0.6 eV from measured ones on average; formation energies were 0.5 eV off for Schottky and Frenkel pairs, nearly all in halides, and a like calculation of neutral oxygen vacancies was 0.8 eV off."}, "notes": ["Charges from +2 to 0 were calculated, in a supercell of 90 atoms whose images lie 10.6 Å apart. There, at one mean-value k-point, away from Γ, VASP relaxed five defect structures with PBEsol, and then, with r²SCAN, the best at each charge that the defect held. A relaxation stops, often at its first step in the second functional, once it is predicted to gain under 4 meV more in the first or 8 meV in the second, and that gain is counted. One that runs out of steps may have up to 50 meV left. The size correction (after Kumagai and Oba) uses a static permittivity of 15.2 to 19.6 by axis.", "The remaining notes are on the crystal's structure and ground state.", "The gap in r²SCAN is typically 20 to 30% too narrow, by our tests."], "caution": "Some of these results are doubtful; see the notes after them.", "values": {"host_band_gap_eV": 3.18, "stable_charges": [2, 1, 0], "further_charges_may_be_stable": true, "transition_levels": [{"charges": "+2/+1", "above_valence_band_eV": 1.52, "below_conduction_band_eV": 1.66}, {"charges": "+1/0", "above_valence_band_eV": 2.08, "below_conduction_band_eV": 1.11}], "formation_energy_with_fermi_level_at_valence_band_top_eV": {"+2": -2.89, "+1": -1.37, "0": 0.71}, "formation_energy_with_fermi_level_in_mid_gap_eV": 0.22, "growth_for_these_energies": {"favours_the_defect": "most", "chemical_potentials_from_elements_at_0_K_eV": {"O": -5.53}, "in_equilibrium_with": ["solid Sc₂O₃ from the Materials Project", "solid Sc₅S₆ from Alexandria"]}, "opposite_growth": {"chemical_potentials_from_elements_at_0_K_eV": {"O": -2.6}, "in_equilibrium_with": ["elemental S", "solid Sc₂O₃ from the Materials Project"], "adds_to_formation_energy_eV": 2.93}, "unpaired_electrons": {"+2": 0, "+1": 1, "0": 0}, "capture_of_a_carrier": {"charge_before": 2, "captures": "electron", "zero_phonon_line_eV": 1.66, "relaxation_energy_eV": 0.55, "mean_phonon_energy_meV": 47, "huang_rhys_factor": 11.9, "classical_barrier_to_nonradiative_capture_eV": 0.55, "emission_peak_if_radiative_eV": 1.11, "emission_width_at_300_K_eV": 0.45}}, "structure": {"cell": {"a": 3.528, "c": 12.543}, "sites": [["Sc", "4f", "1/3", "2/3", 0.1065], ["O", "4f", "1/3", "2/3", 0.5652], ["S", "2b", 0, 0, 0.25]], "relaxed_in": "r²SCAN", "starting_structure": "a measured one from the Crystallography Open Database"}, "ground_state": {"method": "r²SCAN", "program": "our DFT code", "energy_above_hull_meV_per_atom": 0, "magnetic_order": "none"}, "notes_on_the_results": {"notes": ["Aligned by the mean electrostatic potential, HSE06's valence-band top lies 0.35 eV below r²SCAN's, and its conduction-band bottom 0.47 eV above r²SCAN's, whose gap is 2.36 eV with the supercell's settings. Unless it is said below, a deep level stays put while those edges move, so its depth changes by that edge's shift.", "At a charge of +2, its 4 nearest Sc (at first 2.10 to 2.15 Å away) move about 0.2 Å outwards. At a charge of +1, with one unpaired electron and 72% of the atoms' spin on three Sc, its 4 nearest Sc (at first 2.10 to 2.15 Å away) move about 0.1 Å outwards. At a charge of 0, its 4 nearest Sc (at first 2.10 to 2.15 Å away) move about 0.05 Å outwards.", "At a charge of +2 the defect can capture an electron from the conduction-band bottom, which frees 1.66 eV. The atoms then move, by 1.8 amu^½ Å in mass-weighted distance, and give 0.55 eV to phonons, so the emission peaks at 1.11 eV. Of that relaxation, 0.18 eV is the correction for the cell's size, mostly for the ions' polarisation beyond it. The motion and its forces are only those within the cell. By the forces that set off that motion, the phonons' mean energy is 47 meV, and so the Huang–Rhys factor is 12. That makes the band 0.38 eV wide at half its height in the cold, and 0.45 eV at 300 K. The two states' parabolas cross 0.55 eV up, which is the classical barrier to capture without light. Any error in HSE06's gap passes into these energies. Stiff modes rule the phonons' mean energy, so the Huang–Rhys factor is a lower bound. In our tests in GaN, this method's emission peaks were 0.15 to 0.9 eV too low.", "No run was made at a negative charge, since the search stops where PBEsol shows no level of the defect's own for more electrons, so such a state isn't ruled out.", "O₂ is taken as no richer than at 1000 K and 1 bar, and all else is at 0 K. With the Fermi level less than 1.45 eV above the valence-band top its energy is below zero, so it would form until it had pushed the Fermi level back.", "HSE06 often makes so wide a gap too narrow, by a few tenths of an eV or, in the widest, by over 2 eV, so levels may lie further from one edge or both than is given, and one just inside the true gap may be missed. The edges' error also passes into the formation energies of charged states, and of those with a shallow or localised carrier."]}, "run_times": {"this_property": ["Our DFT code, r²SCAN single point (10 atoms, 98 k-points): 7 s on 4 vCPUs (AMD EPYC).", "Our DFT code, HSE06 single point with band energies (10 atoms, 98 k-points, bands at 1 k-point): 37 s on 16 vCPUs (AMD EPYC).", "Our DFT code, r²SCAN single point with band energies (10 atoms, 192 k-points, bands at 4 k-points): 7 s on 4 vCPUs (AMD EPYC).", "Our DFT code, r²SCAN DFPT Γ-point phonons, permittivity and Born charges with their ground state (10 atoms, 98 k-points, further k-points of its own for the field's response): 21 s on 16 vCPUs (AMD EPYC).", "pydefect, finite-size charge corrections, 7 runs: 2 to 3 s each on 4 vCPUs, summing to 18 s.", "Its runs, timed or not, include those on the perfect crystal, and any on an element, but not those behind its hull of competing phases."]}}